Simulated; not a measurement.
{"formula": "SrRh6As4", "space_group": "P-6m2", "property": "relaxed structure and formation energy", "method": {"name": "r²SCAN", "program": "dft", "known_error": "On compounds other than oxides and halides in our tests, it missed measured formation enthalpies by 0.06 eV per atom and volumes by 1.6% on average. Its competing phases and elements may have used any of our builds. Put on one zero, their energies agreed within 0.13 meV per atom in nine of ten, but about one magnetic run in fifty ended in another state."}, "notes": ["A learned potential took the relaxation's first steps, and DFT finished it. No distortion of lower symmetry was looked for, except any that an order of spins or orbitals brings, so the crystal may be unstable against one.", "The hull is built from a list of measured and predicted phases of these elements, in the same method. Most of those were relaxed by a learned potential and then loosely by DFT, which in a few left the potential's cell as it was.", "In our tests the cohesive energies of 22 transition metals missed by 0.4 eV per atom on average, and a compound carries its elements' errors in proportion.", "The states at the Fermi level are averaged over about 0.1 eV.", "A label such as Rh1 counts that element's sites, in the structure's order.", "The formation energy is relative to fcc Sr (ferromagnetic in r²SCAN, unlike the real metal; the moments lower that metal by about 8 meV per Sr atom), fcc Rh and black As (not its usual form).", "Our list of phases has no other structure of this formula, so none was compared."], "values": {"formation_energy_eV_per_atom": -0.68, "energy_above_hull_meV_per_atom": 15, "cohesive_energy_eV_per_atom": 4.85, "band_gap_eV": 0.0, "states_at_fermi_level_per_eV_per_atom": 0.48, "unenhanced_sommerfeld_coefficient_mJ_per_K2_per_mol_of_atoms": 1.12, "density_g_per_cm3": 9.58, "volume_Å3_per_atom": 15.84, "magnetic_order": "none", "dimensions_of_bonding": 3, "is_polar": false, "nearest_neighbours_Å": {"Rh–As": 2.47, "Sr–As": 3.07}, "neighbours": {"Sr": "6 As at 3.07 Å and 6 Rh at 3.18 Å [SrAs₆ trigonal prism]", "Rh1": "5 As (1 at 2.53 and 4 at 2.58 Å) and 6 Rh (2 at 2.87 and 4 at 2.93 Å)", "Rh2": "4 As (2 at 2.47 and 2 at 2.53 Å), 6 Rh (2 at 2.85 and 4 at 2.93 Å) and 2 Sr at 3.18 Å [RhAs₄ tetrahedron, angles 99 to 114°]", "As1": "9 Rh at 2.53 Å", "As2": "6 Rh (2 at 2.47 and 4 at 2.58 Å) and 2 Sr at 3.07 Å"}, "shortest_distances_of_other_pairs_Å": {"Sr–Sr": 3.84}, "lowest_mixture_of_other_formulas": [{"formula": "SrRh4As3", "space_group": "P4/mmm", "share_of_atoms": 0.727, "formation_energy_eV_per_atom": -0.758, "structure_is_from": "Alexandria"}, {"formula": "Rh2As", "space_group": "Fm-3m", "share_of_atoms": 0.273, "formation_energy_eV_per_atom": -0.525, "structure_is_from": "the Materials Project"}], "energy_above_that_mixture_meV_per_atom": 15}, "measured": ["Measured at an unlisted temperature: a = 7.214 Å and c = 3.823 Å (Wurth and Mewis, Zeitschrift für anorganische und allgemeine Chemie 625, 449, 1999; COD 1522256). The relaxed volume is 1.1% larger. In the measured cell, the relaxed fractional coordinates put every atom within 0.01 Å of its measured place.", "Measured: volume 15.66 Å³/atom (diffraction)."], "structure": {"cell": {"a": 7.242, "c": 3.837}, "sites": [["Sr", "1a", 0, 0, 0], ["Rh", "3j", 0.5347, 0.4653, 0], ["Rh", "3k", 0.2022, 0.7978, 0.5], ["As", "1c", "1/3", "2/3", 0], ["As", "3k", 0.8092, 0.1908, 0.5]], "relaxed_in": "r²SCAN", "before_relaxation": {"source": "a measured one from the Crystallography Open Database", "space_group": "P-6m2", "cell": {"a": 7.214, "c": 3.823}, "sites": [["Sr", "1a", 0, 0, 0], ["Rh", "3j", 0.5347, 0.4653, 0], ["Rh", "3k", 0.2022, 0.7978, 0.5], ["As", "1c", "1/3", "2/3", 0], ["As", "3k", 0.8095, 0.1905, 0.5]]}}, "notes_on_the_results": {"notes": ["Through its 6 As, Sr shares faces with 2 Sr, edges with 12 Rh, and corners with 12 Rh. Through its 5 As, Rh1 shares edges with 2 Sr and 8 Rh, and corners with 4 Sr and 12 Rh (Rh–As–Rh 120 to 136°). Through its 4 As, Rh2 shares edges with 2 Sr and 6 Rh, and corners with 14 Rh (Rh–As–Rh 99 to 142°).", "The relaxed crystal is itself among the listed phases, one from the Materials Project, and the Materials Project or the COD lists a sample in its space group.", "No lower state came from starting with parallel or opposed spins."]}, "run_times": {"relaxation_and_ground_state": ["r²SCAN single point, 11 runs (11 atoms): from 11 s (225 k-points, light settings) to 32 s (225 k-points, spin-polarised, light settings) on 4 vCPUs (AMD EPYC), summing to 3.8 min.", "r²SCAN single point, 3 runs (spin-polarised, light settings): from 15 s (11 atoms, 225 k-points) to 30 s (22 atoms, 162 k-points) on 16 vCPUs (AMD EPYC), summing to 61 s.", "r²SCAN relaxation (11 atoms, 250 k-points, 5 steps): 24 s on 4 vCPUs (AMD EPYC).", "r²SCAN single point with band energies (11 atoms, 360 k-points, bands at 128 k-points): 21 s on 16 vCPUs (AMD EPYC).", "Together these used 38 vCPU-minutes."]}}